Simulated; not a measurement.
{"formula": "HfZrGa2", "space_group": "I4_1md", "property": "relaxed structure and formation energy", "method": {"name": "r²SCAN", "program": "dft", "known_error": "On alloys and other crystals with few anions or none in our tests, it missed measured formation enthalpies by 0.05 eV per atom and volumes by 1.5% on average. Its competing phases and elements may have used any of our builds. Put on one zero, their energies agreed within 0.13 meV per atom in nine of ten, but about one magnetic run in fifty ended in another state."}, "notes": ["A learned potential took the relaxation's first steps, and DFT finished it. No distortion of lower symmetry was looked for, except any that an order of spins or orbitals brings, so the crystal may be unstable against one.", "The values with spin–orbit coupling rest on a further run, with no atom moved. All the others leave it out.", "The hull is built from a list of measured and predicted phases of these elements, in the same method. Most of those were relaxed by a learned potential and then loosely by DFT, which in a few left the potential's cell as it was.", "In our tests the cohesive energies of 22 transition metals missed by 0.4 eV per atom on average, and a compound carries its elements' errors in proportion.", "The states at the Fermi level are averaged over about 0.1 eV.", "A label such as Ga1 counts that element's sites, in the structure's order.", "The formation energy is relative to hcp Hf, ω-Zr (lower in r²SCAN than its usual form) and α-Ga."], "values": {"formation_energy_eV_per_atom": -0.664, "energy_above_hull_meV_per_atom": 0, "cohesive_energy_eV_per_atom": 5.1, "band_gap_eV": 0.0, "states_at_fermi_level_per_eV_per_atom": 0.43, "unenhanced_sommerfeld_coefficient_mJ_per_K2_per_mol_of_atoms": 1.01, "density_g_per_cm3": 9.03, "volume_Å3_per_atom": 18.81, "magnetic_order": "none", "formation_energy_with_spin_orbit_eV_per_atom": -0.664, "band_gap_with_spin_orbit_eV": 0.0, "states_at_fermi_level_with_spin_orbit_per_eV_per_atom": 0.43, "dimensions_of_bonding": 3, "is_polar": true, "nearest_neighbours_Å": {"Ga–Ga": 2.52, "Hf–Ga": 2.8, "Zr–Ga": 2.8}, "neighbours": {"Hf": "7 Ga (5 at 2.80 and 2 at 2.98 Å) and 6 Zr (4 at 3.46 and 2 at 3.52 Å)", "Zr": "7 Ga (5 at 2.80 and 2 at 2.99 Å) and 6 Hf (4 at 3.46 and 2 at 3.52 Å)", "Ga1": "2 Ga at 2.52 Å (100° apart), 4 Hf at 2.80 Å and 3 Zr (1 at 2.80 and 2 at 2.99 Å)", "Ga2": "2 Ga at 2.52 Å (100° apart), 4 Zr at 2.80 Å and 3 Hf (1 at 2.80 and 2 at 2.98 Å)"}, "shortest_distances_of_other_pairs_Å": {"Hf–Hf": 3.85, "Zr–Zr": 3.85}, "lowest_mixture_of_other_formulas": [{"formula": "HfGa", "space_group": "I4_1/amd", "share_of_atoms": 0.5, "formation_energy_eV_per_atom": -0.604, "structure_is_by_analogy": true}, {"formula": "ZrGa", "space_group": "I4_1/amd", "share_of_atoms": 0.5, "formation_energy_eV_per_atom": -0.724, "structure_is_from": "the Materials Project"}], "energy_above_that_mixture_meV_per_atom": 0}, "structure": {"cell": {"a": 3.847, "c": 20.332}, "sites": [["Hf", "4a", 0, 0, 0], ["Zr", "4a", 0, 0, 0.3948], ["Ga", "4a", 0, 0, 0.5325], ["Ga", "4a", 0, 0, 0.8622]], "relaxed_in": "r²SCAN", "before_relaxation": {"source": "a calculated one from the Open Quantum Materials Database", "space_group": "I4_1md", "cell": {"a": 3.856, "c": 20.379}, "sites": [["Hf", "4a", 0, 0, 0], ["Zr", "4a", 0, 0, 0.3948], ["Ga", "4a", 0, 0, 0.5321], ["Ga", "4a", 0, 0, 0.8628]]}}, "notes_on_the_results": {"notes": ["The HfGa in the mixture lies 29 meV per atom below a measured form, which is in space group Pbcm (COD 1522450).", "Another structure of this formula, one from Alexandria in space group Amm2, lies 1 meV per atom above the crystal, which counts as a tie, and has nearly the same volume.", "No lower state came from starting with parallel or opposed spins."]}, "run_times": {"relaxation_and_ground_state": ["The learned potential PET-MAD, first guess at the structure, which DFT may not use (8 atoms): 10 s on 4 vCPUs (Intel Xeon).", "r²SCAN single point, 9 runs (8 atoms): from 9 s (243 k-points, light settings) to 25 s (243 k-points, spin-polarised, light settings) on 4 vCPUs, summing to 2.9 min.", "r²SCAN single point, 2 runs (spin-polarised, light settings): 35 s (16 atoms, 128 k-points) and 70 s (32 atoms, 98 k-points) on 16 vCPUs (AMD EPYC).", "r²SCAN relaxation (8 atoms, 256 k-points, 5 steps): 40 s on 4 vCPUs (Intel Xeon).", "r²SCAN single point with band energies (8 atoms, 288 k-points, bands at 157 k-points): 72 s on 4 vCPUs (Intel Xeon).", "r²SCAN single point with density of states (8 atoms, 144 k-points, 1,152-point k-mesh for the density of states): 32 s on 4 vCPUs (Intel Xeon).", "r²SCAN+SOC single point with density of states (8 atoms, 144 k-points, 1,152-point k-mesh for the density of states): 22 s on 16 vCPUs (AMD EPYC).", "Together these used 56 vCPU-minutes."]}}